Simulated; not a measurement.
{"formula": "C3H9Cl3GaOP", "space_group": "Cc", "property": "piezoelectric response", "method": {"name": "r²SCAN+rVV10, from the Berry phases and stresses of strained cells, the Born charges and the vibrations at Γ, at 0 K, with the response to a field in r²SCAN", "program": "dft", "known_error": "In our tests of r²SCAN on three crystals like wurtzite, d₃₃ was 2 to 20% from the measured one, and a soft crystal's coefficients, or those whose electrons' and atoms' parts largely cancel, can be much further off."}, "notes": ["The H nuclei's zero-point motion is left out, and can change the response greatly where a hydrogen bond is short or a group of atoms turns easily.", "The coefficients are the independent ones of one domain, in Voigt's notation, with x along a and y in the plane of a and b. e is for a held strain, and d for a free crystal. Both change sign in the inverted crystal.", "The remaining notes are on the crystal's structure and ground state.", "In a crystal of molecules, the gap in r²SCAN+rVV10 was typically 35 to 45% narrower than by G₀W₀ in our tests."], "caution": "Some of these results are doubtful; see the notes after them.", "structure": {"cell": {"a": 8.114, "b": 10.113, "c": 12.179, "beta": 106.47}, "sites": [["Ga", "4a", -0.0001, 0.2471, -0.0028], ["H", "4a", 0.0373, 0.1021, 0.3008], ["H", "4a", 0.0257, 0.3113, 0.6978], ["H", "4a", 0.0279, 0.1921, 0.5908], ["H", "4a", 0.0687, 0.3623, 0.5691], ["H", "4a", 0.2836, 0.1706, 0.8726], ["H", "4a", 0.2808, 0.0441, 0.7698], ["H", "4a", 0.3348, 0.4423, 0.8192], ["H", "4a", 0.383, 0.4851, 0.6905], ["H", "4a", 0.4779, 0.1207, 0.844], ["C", "4a", 0.087, 0.2829, 0.6321], ["C", "4a", 0.3405, 0.1368, 0.8064], ["C", "4a", 0.401, 0.4104, 0.7574], ["P", "4a", 0.3112, 0.2576, 0.6962], ["O", "4a", 0.3982, 0.2042, 0.6082], ["Cl", "4a", 0.1388, 0.0629, 0.043], ["Cl", "4a", 0.1758, 0.4062, 0.9868], ["Cl", "4a", 0.3019, 0.2686, 0.3348]], "relaxed_in": "r²SCAN+rVV10", "starting_structure": "a measured one from the Crystallography Open Database"}, "values": {"largest_longitudinal_e_C_per_m2": 0.21, "largest_longitudinal_d_pC_per_N": null, "largest_shear_d_pC_per_N": null, "size_of_hydrostatic_d_pC_per_N": 9.1, "largest_longitudinal_g_mV_m_per_N": null, "largest_thickness_coupling_k2_percent": null, "largest_shear_thickness_coupling_k2_percent": null, "largest_clamped_film_e31f_C_per_m2": null, "largest_harvesting_figure_GPa": null, "e_C_per_m2": {"e11": 0.15, "e12": 0.03, "e13": 0.0, "e15": -0.02, "e24": -0.07, "e26": 0.03, "e31": -0.02, "e32": -0.05, "e33": -0.18, "e35": 0.07}, "d_pC_per_N": null, "elastic_constants_GPa": {"C11": 19.6, "C12": 4.0, "C13": 10.8, "C22": 16.2, "C23": 6.5, "C33": 14.6, "C44": 5.7, "C55": 10.7, "C66": 2.6, "C15": -4.0, "C25": 2.2, "C35": -4.6, "C46": 1.6}}, "ground_state": {"method": "r²SCAN+rVV10", "program": "dft", "energy_above_hull_meV_per_atom": 0, "magnetic_order": "none"}, "notes_on_the_results": {"notes": ["The longitudinal e is largest in size along (x, y, z) = (−0.39, 0.00, 0.92), at −0.21 C/m². Of that, −0.05 comes from the electrons with the atoms held, and −0.16 from the atoms' shifts, to which the vibration at 1090 cm⁻¹ (64% O and 32% P, by kinetic energy) gives −0.13.", "The coupling k² of a plate's longitudinal thickness vibration is too unsure to count as a result, since a strain or a vibration is so soft that a small error in its stiffness would change it by more than a quarter. A shear thickness vibration's k² is too unsure to count as a result, since a small error in the forces would change it by more than a quarter.", "A clamped film's transverse coefficient e₃₁,f is too unsure to count as a result, since a small error in the forces would change it by more than a quarter.", "The strain coefficients d are too unsure to count one by one, since together they would change by more than a quarter with C₁₁, C₂₂, … C₆₆ each 1 GPa stiffer and the vibrations stiffer by their likely error. Most of that change comes from the vibrations, the lowest of which is at 26 cm⁻¹. So stiffened, the largest longitudinal d would be 11.9 pC/N, a plate's largest voltage coefficient g would be 360 mV m/N and the largest shear coefficient would be 22.0 pC/N. The hydrostatic coefficient, which is the polarisation that an equal pressure on all sides gives, is less sensitive, and is 9.1 pC/N in size.", "Those oversensitive figures came out as follows: the longitudinal k² 6.6%, the shear k² 10.9%, e₃₁,f 0.19 C/m², e₃₁,f²/ε 1.0 GPa, the largest longitudinal d 21.2 pC/N, a plate's largest g 570.8 mV m/N and the largest shear coefficient 40.0 pC/N.", "The lowest vibration at Γ, at 26 cm⁻¹, is too near zero to tell whether the crystal would distort."]}, "run_times": {"this_property": ["r²SCAN+rVV10 finite-difference Γ-point phonons with their ground state (36 atoms, 24 k-points): 4.9 min on 16 vCPUs (AMD EPYC).", "r²SCAN DFPT permittivity and Born charges with their ground state (36 atoms, 24 k-points, further k-points of its own for the field's response): 14 s on 16 vCPUs (AMD EPYC).", "r²SCAN+rVV10 single point with Berry-phase polarisation, 9 runs (36 atoms, 32 k-points): 6 to 17 s each on 16 vCPUs, summing to 76 s.", "Together these used 1.7 vCPU-hours."]}}